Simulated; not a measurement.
{"formula": "C7H5BrO3", "space_group": "P-1", "property": "point defect", "of": {"defect": "H vacancy", "site": ["H", "2i", 0.1633, 0.5302, 0.927]}, "method": {"name": "r²SCAN+rVV10 supercell at one k-point, searched from several starting structures in PBEsol, corrected for its size, and set against HSE06's band edges", "program": "VASP 6.6.1, with our DFT code for the band edges and the permittivity, and pydefect 0.10.1 for the correction"}, "notes": ["The remaining notes are on the crystal's structure and ground state.", "In a crystal of molecules, the gap in r²SCAN+rVV10 was typically 35 to 45% narrower than by G₀W₀ in our tests."], "caution": "Some of these results are doubtful; see the notes after them.", "structure": {"cell": {"a": 6.879, "b": 6.967, "c": 8.009, "alpha": 82.38, "beta": 74.04, "gamma": 71.19}, "sites": [["C", "2i", 0.0253, 0.3672, 0.2205], ["C", "2i", 0.046, 0.2883, 0.3946], ["C", "2i", 0.0872, 0.1441, 0.7288], ["C", "2i", 0.1082, 0.807, 0.3121], ["C", "2i", 0.1306, 0.7377, 0.477], ["C", "2i", 0.243, 0.2454, 0.436], ["C", "2i", 0.261, 0.1702, 0.6035], ["H", "2i", 0.1035, 0.087, 0.8585], ["H", "2i", 0.1633, 0.5302, 0.927], ["H", "2i", 0.2814, 0.7007, 0.5101], ["H", "2i", 0.3747, 0.3325, 0.2141], ["H", "2i", 0.4126, 0.1356, 0.6343], ["O", "2i", 0.1601, 0.6017, 0.8096], ["O", "2i", 0.1771, 0.4032, 0.1074], ["O", "2i", 0.4156, 0.2743, 0.3229], ["Br", "2i", 0.3472, 0.8336, 0.1332]], "relaxed_in": "r²SCAN+rVV10", "starting_structure": "a measured one from the Crystallography Open Database"}, "values": {"stable_charges": null, "transition_levels": null, "formation_energy_with_fermi_level_at_valence_band_top_eV": null, "formation_energy_with_fermi_level_in_mid_gap_eV": null}, "ground_state": {"method": "r²SCAN+rVV10", "program": "our DFT code", "energy_above_hull_meV_per_atom": 201, "magnetic_order": "none"}, "notes_on_the_results": {"notes": ["Charges from +3 to −1 were calculated, in a supercell of 96 atoms whose images lie 9.9 Å apart. There, at one mean-value k-point, away from Γ, VASP relaxed seven defect structures with PBEsol, and then, with r²SCAN+rVV10, the best at each charge that the defect held. A relaxation stops, often at its first step in the second functional, once it is predicted to gain under 4 meV more in the first or 8 meV in the second, and that gain is counted. One that runs out of steps may have up to 50 meV left. The size correction (after Kumagai and Oba) uses a static permittivity of 2.4 to 4.4 by axis. Of two sites it is on the one that is lowest at a charge of +1, by 1.13 eV in PBEsol. Its other charges were started only there, and on another site its levels may differ. Of the five sites that H has, only three were calculated.", "The band edges are HSE06's, by our DFT code, 3.6 eV apart. Aligned by the mean electrostatic potential, HSE06's valence-band top lies 0.40 eV below r²SCAN+rVV10's, and its conduction-band bottom 0.40 eV above r²SCAN+rVV10's, whose gap is 2.81 eV with the supercell's settings. Unless it is said below, a deep level stays put while those edges move, so its depth changes by that edge's shift.", "The defect's levels aren't settled, since at a charge of +3 the whole cell rearranged. Started from the same rearrangement, the perfect supercell gains nothing that matters in PBEsol, so the rearrangement is the defect's own, and reaches too far for this cell.", "The study goes on without counting those runs of the defect, so none of the numbers below is settled. That leaves no calculated state at a charge of +3, though one there may be stable. It may lie far lower, so any formation energy below may be far too high, and any charge beyond those that were calculated is a guess. As the Fermi level rises through the gap, the defect's charge goes from 0 to −1. (0/−1) isn't settled: at a charge of 0, no state was found that holds its hole, but with a calculated band mass of 8 free-electron masses that would be bound too tightly for a hydrogen-like model. It isn't known whether the defect can turn positive.", "At a charge of −1, its nearest O (at first 1.01 Å away) moves about 0.35 Å outwards.", "Formation energy, not settled: 1.09 eV with the Fermi level in mid-gap (2.64 eV or less at the valence-band top and −0.72 eV at the conduction-band bottom), with a chemical potential, counted from the element at 0 K, of −0.62 eV for H, in equilibrium with elemental C, solid CO₂ from the Materials Project, solid (H₃O)Br from the Materials Project and solid (H₃O)Br·2H₂O from the Materials Project. By these energies the crystal can't form from Br₂, H₂ and O₂ at 1000 K and 1 bar (−1.08 eV for Br, −0.71 eV for H and −1.10 eV for O), so, of the growths that its competing phases allow, the one that needs the least of those gases is taken, whether or not it is the best. Where the energy is below zero, the defect would form until it had moved the Fermi level. These energies put the crystal 201 meV per atom above its competing phases of other formulas, so it is taken as level with them, which narrows the chemical potentials' range or fixes them.", "At a charge of +3 at least one starting structure didn't settle, or rearranged the whole cell, and is left out. It didn't settle on every site, so a lower one may have been missed.", "These further numbers aren't settled. A state at a charge of +3 isn't counted, since the whole cell rearranged. If it is counted, then by r²SCAN+rVV10's own states, at +3 and −1, the uncounted state at a charge of +3 misses being stable by 1.87 eV. A carrier in a wide orbital is counted from its band edge there, and moves with it from r²SCAN to HSE06. The energy of so spread a hole depends on the cell. At its one k-point, the perfect crystal's highest filled level lies 0.04 eV below the valence-band top. With a calculated band mass of 8 free-electron masses, a hydrogen-like model would bind the hole at a charge of 0 by roughly 9.9 eV, though it doesn't hold for so tight an orbit."], "on_the_method": {"known_error": "This sort of defect wasn't checked systematically, but donors' levels deeper than 0.1 eV were 0.4 eV from measured ones on average, and anion vacancies' 0.6 eV; formation energies were 0.5 eV off for Schottky and Frenkel pairs, nearly all in halides, and a like calculation of neutral oxygen vacancies was 0.8 eV off."}}, "run_times": {"this_property": ["Our DFT code, r²SCAN single point, 2 runs (32 atoms): 5 s (36 k-points) and 13 s (120 k-points) on 16 vCPUs (AMD EPYC).", "Our DFT code, r²SCAN single point with band energies, 4 runs (32 atoms): from 8 s (36 k-points, bands at 15 k-points) to 12 s (36 k-points, bands at 146 k-points) on 16 vCPUs, summing to 40 s.", "Our DFT code, HSE06 single point with band energies (32 atoms, 36 k-points, bands at 3 k-points): 3.0 min on 16 vCPUs (Intel Xeon).", "Our DFT code, r²SCAN DFPT Γ-point phonons, permittivity and Born charges with their ground state (32 atoms, 48 k-points, further k-points of its own for the field's response): 69 s on 16 vCPUs (Intel Xeon).", "pydefect, finite-size charge corrections, 7 runs: 2 to 3 s each on 4 vCPUs, summing to 15 s.", "Its runs, timed or not, include those on the perfect crystal, and any on an element, but not those behind its hull of competing phases."]}}